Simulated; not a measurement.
{"formula": "MnCoNi2", "space_group": "I4/mmm", "property": "relaxed structure and formation energy", "method": {"name": "r²SCAN", "program": "dft", "known_error": "On magnetic metals in our tests, it missed measured formation enthalpies by 0.08 eV per atom and volumes by 2% on average. Its competing phases and elements may have used any of our builds. Put on one zero, their energies agreed within 0.13 meV per atom in nine of ten, but about one magnetic run in fifty ended in another state."}, "notes": ["A learned potential took the relaxation's first steps, and DFT finished it. No distortion of lower symmetry was looked for, except any that an order of spins or orbitals brings, so the crystal may be unstable against one.", "The hull is built from a list of measured and predicted phases of these elements, in the same method. Most of those were relaxed by a learned potential and then loosely by DFT, which in a few left the potential's cell as it was.", "In our tests the cohesive energies of 22 transition metals missed by 0.4 eV per atom on average, and a compound carries its elements' errors in proportion.", "The states at the Fermi level are averaged over about 0.1 eV.", "Our list of phases has no other structure of this formula, so none was compared.", "r²SCAN puts the magnetic metals Cr, Fe and Co too low in energy beside many of their compounds, so one that has been made can seem unstable, most of all where that element is among its competing phases. In our tests, the formation energies of CoSb, Co₂P, Zr₂Co, HfCo₂, FeGe, FeSi and Cr₃Si lay about 0.1 to 0.2 eV per atom above measured ones, but those of Pt's alloys with Cr or Fe (CrPt₃, FePt, FePt₃ and Fe₃Pt) lay about as far below.", "r²SCAN can give a metal moments that are too large, or that the real one lacks, and can choose the wrong order."], "values": {"formation_energy_eV_per_atom": -0.093, "energy_above_hull_meV_per_atom": 84, "cohesive_energy_eV_per_atom": 4.41, "band_gap_eV": 0.0, "states_at_fermi_level_per_eV_per_atom": 0.66, "unenhanced_sommerfeld_coefficient_mJ_per_K2_per_mol_of_atoms": 1.56, "density_g_per_cm3": 8.44, "volume_Å3_per_atom": 11.37, "magnetic_order": "ferromagnetic", "kind_of_order_is_decided_in_this_method": true, "net_moment_μB_per_formula_unit": 6.84, "dimensions_of_bonding": 3, "is_polar": false, "nearest_neighbours_Å": {"Co–Ni": 2.51, "Mn–Ni": 2.51}, "neighbours": {"Mn": "8 Ni at 2.51 Å and 4 Co at 2.56 Å [cuboctahedron]", "Co": "8 Ni at 2.51 Å and 4 Mn at 2.56 Å [cuboctahedron]", "Ni": "4 Mn at 2.51 Å, 4 Co at 2.51 Å and 4 Ni at 2.56 Å [cuboctahedron]"}, "shortest_distances_of_other_pairs_Å": {"Mn–Mn": 3.62, "Co–Co": 3.62}, "lowest_mixture_of_other_formulas": [{"formula": "MnNi3", "space_group": "Pm-3m", "share_of_atoms": 0.579, "formation_energy_eV_per_atom": -0.203, "structure_is_from": "the Materials Project"}, {"formula": "Mn8Co3Ni5", "space_group": "Pm-3m", "share_of_atoms": 0.21, "formation_energy_eV_per_atom": -0.282, "structure_is_from": "our own calculations"}, {"formula": "Co", "share_of_atoms": 0.21}], "energy_above_that_mixture_meV_per_atom": 84}, "structure": {"cell": {"a": 3.617, "c": 6.951}, "sites": [["Mn", "2a", 0, 0, 0], ["Co", "2b", 0, 0, 0.5], ["Ni", "4d", 0, 0.5, 0.25]], "relaxed_in": "r²SCAN", "before_relaxation": {"source": "a calculated one from the Alexandria database", "space_group": "I4/mmm", "cell": {"a": 3.546, "c": 7.199}, "sites": [["Mn", "2a", 0, 0, 0], ["Co", "2b", 0, 0, 0.5], ["Ni", "4d", 0, 0.5, 0.25]]}}, "notes_on_the_results": {"notes": ["The formation energy is relative to antiferromagnetic δ-Mn (lower in r²SCAN than its usual form), ferromagnetic fcc Co (lower in r²SCAN than its usual form) and ferromagnetic fcc Ni."]}, "run_times": {"relaxation_and_ground_state": ["The learned potential PET-OMat, first guess at the structure, which DFT may not use (4 atoms): 8 s on 4 vCPUs (Intel Xeon).", "r²SCAN single point, 12 runs (spin-polarised): from 9 s (4 atoms, 200 k-points) to 81 s (16 atoms, 243 k-points, light settings) on 4 vCPUs (Intel Xeon), summing to 6.1 min.", "r²SCAN single point, 4 runs (spin-polarised): from 14 s (8 atoms, 512 k-points, light settings) to 19 s (16 atoms, 256 k-points, light settings) on 16 vCPUs (Intel Xeon), summing to 67 s.", "r²SCAN relaxation (4 atoms, 864 k-points, spin-polarised, 6 steps): 36 s on 4 vCPUs (Intel Xeon).", "r²SCAN relaxation, 3 runs (spin-polarised): from 12 s (8 atoms, 432 k-points, 5 steps) to 22 s (4 atoms, 4,800 k-points, 5 steps) on 16 vCPUs (Intel Xeon), summing to 50 s.", "r²SCAN single point with band energies (4 atoms, 4,800 k-points, bands at 392 k-points, spin-polarised): 13 s on 16 vCPUs (Intel Xeon).", "Together these used 62 vCPU-minutes."]}}